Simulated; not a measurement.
{"formula": "YIr2", "space_group": "Fd-3m", "property": "relaxed structure and ground state", "method": {"name": "r²SCANh", "program": "dft", "in_general": "The crystal is relaxed with density functional theory in a plane-wave PAW code, using r²SCANh, a hybrid of r²SCAN with a tenth of exact exchange, with spin. DFT starts from a learned potential's guess (PET-MAD or PET-OMat) where that lies near the starting structure, and from the starting structure too where the guess goes far. A few collinear magnetic orders are tried wherever a moment survives, and the relaxation keeps the starting symmetry unless such an order lowers it. All this is at 0 K, for perfectly ordered crystals, without zero-point energy, spin–orbit coupling, a Hubbard U or long-range dispersion forces. Here r²SCAN relaxes each crystal first and searches its magnetic orders. r²SCANh then relaxes it again on a coarser k-mesh, and its energy is corrected to the usual mesh by the change that r²SCAN shows between the two. That leaves an error of about 2 meV per atom in an insulator, and up to 20 in a metal. Where both functionals give a crystal no moments and a gap of over 0.15 eV, and r²SCAN shows that the coarser mesh displaces its structure, that is corrected in the same way."}, "notes": ["r²SCANh began from r²SCAN's result, and ran on a coarser k-mesh. Its energy is corrected to the usual mesh by the change that r²SCAN shows between the two, which in a metal leaves it uncertain by 5 to 20 meV per atom."], "values": {"volume_Å3_per_atom": 17.73, "density_g_per_cm3": 14.78, "formation_energy_eV_per_atom": -0.902, "band_gap_eV": 0.0, "magnetic_order": "none"}, "structure": {"origin_choice": 2, "cell": {"a": 7.521}, "sites": [["Y", "8a", 0.125, 0.125, 0.125], ["Ir", "16d", 0.5, 0.5, 0.5]], "relaxed_in": "r²SCANh", "starting_structure": "a measured one from the Crystallography Open Database", "before_relaxation": {"space_group": "Fd-3m", "origin_choice": 2, "cell": {"a": 7.5}, "sites": [["Y", "8a", 0.125, 0.125, 0.125], ["Ir", "16d", 0.5, 0.5, 0.5]]}}, "measured": ["Measured at an unlisted temperature: a = 7.500 Å (Compton and Matthias, Acta Crystallographica 12, 651, 1959; COD 2310885). The relaxed volume is 0.8% larger."], "notes_on_the_results": {"notes": ["Relaxed YIr₂: space group Fd-3m, 6 atoms in the primitive cell, 17.73 Å³ per atom, 14.78 g/cm³", "Neighbours: Y has 12 Ir at 3.12 Å and 4 Y at 3.26 Å. Ir has 6 Ir at 2.66 Å and 6 Y at 3.12 Å [icosahedron].", "Formation energy: −0.902 eV per atom, from hcp Y (space group P6_3/mmc, ferromagnetic in the lowest state that our search found in r²SCANh, unlike the real metal; the moments lower it by about 75 meV per atom) and fcc Ir (space group Fm-3m).", "Magnetism: no moments. No lower state with moments came from a search in r²SCAN, or from a start with high spins in r²SCANh.", "r²SCAN had relaxed the crystal to 17.85 Å³ per atom.", "Band gap (r²SCANh): none, so it is a metal."]}, "run_times": {"this_calculation": ["r²SCAN single point, 7 runs (6 atoms): from 4 s (7×7×7 k-mesh, light settings) to 12 s (1,024 k-points) on 4 vCPUs (AMD EPYC), summing to 52 s.", "r²SCAN relaxation (6 atoms, 7×7×7 k-mesh, 5 steps): 6 s on 4 vCPUs (AMD EPYC).", "r²SCANh single point, 3 runs (6 atoms, 5×5×5 k-mesh): from 18 s to 68 s (spin-polarised) on 16 vCPUs, summing to 2.4 min.", "r²SCANh relaxation (6 atoms, 5×5×5 k-mesh, 4 steps): 2.2 min on 16 vCPUs (Intel Xeon).", "Together these used 78 vCPU-minutes."]}}